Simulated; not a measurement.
{"formula": "HoAuGe", "space_group": "P6_3mc", "property": "Mössbauer parameters", "of": {"nucleus": "197Au"}, "method": {"name": "r²SCAN", "program": "our DFT code", "known_error": "Those of linear gold(I) were 11 to 38% too small, and those of square-planar gold(III) up to 1.9 mm/s off, most of all where the measured one is near zero."}, "notes": ["Spin–orbit coupling is left out, which can move the gradients at and beside Au. In our tests it moved some heavy elements' by next to nothing, and Bi's in Bi₂Se₃ by over half.", "The line was fitted to shifts from −1.47 to +2.45 mm/s, so one outside that range may be further off.", "The remaining notes are on the crystal's structure and ground state.", "Ho is calculated as trivalent, with its 4f electrons held in the core, so their moment and levels are left out. Its PAW file is pslibrary's, regenerated with an added f projector that was set by agreement with VASP.", "The ground state's values with spin–orbit coupling are our DFT code's without it, plus the changes that VASP finds in r²SCAN, since our DFT code can't add it with our PAW files that hold 4f electrons in the core."], "caution": "The crystal's structure or ground state is in some doubt; see the notes after the results.", "structure": {"cell": {"a": 4.416, "c": 7.282}, "sites": [["Ho", "2a", 0, 0, 0], ["Au", "2b", "1/3", "2/3", 0.2083], ["Ge", "2b", "1/3", "2/3", 0.7927]], "relaxed_in": "r²SCAN", "starting_structure": "a measured one from the Crystallography Open Database"}, "values": {"sites": {"Au": {"isomer_shift_mm_per_s": null, "quadrupole_splitting_mm_per_s": 1.69, "Vzz_1e21_V_per_m2": 15.9, "asymmetry": 0, "Vzz_axis": "along c"}}}, "ground_state": {"method": "r²SCAN", "program": "our DFT code", "energy_above_hull_meV_per_atom": 0, "magnetic_order_without_4f_moments": "none"}, "notes_on_the_results": {"notes": ["The parameters are for atoms at rest. Velocities are for the γ ray of 77.3 keV. The splitting has the sign of eQVzz, for the ground level's tabulated quadrupole moment Q of +547 mb (Stone, IAEA, INDC(NDS)-0833, 2021).", "At Au the isomer shift comes out as +3.40 mm/s.", "By Löwdin's projections in our DFT code, Au's d orbitals hold 9.54 electrons, and dxy + dx²−y² − (dxz + dyz)/2 − dz² is −0.07, with z along the axis of Vzz. These counts move charge from anions to cations, so they compare only between sites with like neighbours, and to about 0.03 electron. A positive imbalance makes Vzz more positive, but uneven p orbitals, which aren't counted, often outweigh it.", "The isomer shift is against a source in Pt, from the density at the nucleus by a straight line that is fitted to the measured shifts of 12 sites. It misses those by nearly a fifth of their range, so the shift isn't given as a value. Any hyperfine field from the 4f moments of Ho is left out.", "The remaining notes are on the crystal's structure and ground state.", "Learned potentials relaxed some other structures of this formula and put them higher, and DFT didn't calculate them, so one may still be lower."]}, "run_times": {"this_property": ["Our DFT code, r²SCAN single point with electric field gradients (6 atoms, 3,971 k-points): 2.2 min on 4 vCPUs (Intel Xeon).", "Our DFT code, r²SCAN single point with electric field gradients on a coarser k-mesh as a check (6 atoms, 2,025 k-points): 34 s on 4 vCPUs (Intel Xeon).", "Our DFT code, r²SCAN single point (6 atoms, 847 k-points): 15 s on 4 vCPUs (AMD EPYC).", "Together these used 12 vCPU-minutes."]}}